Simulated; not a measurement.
{"formula": "K3CoBr5", "space_group": "I4/mcm", "property": "electric field gradients and quadrupole couplings", "method": {"name": "r²SCAN+U+rVV10 (U = 2.3 eV on Co)", "program": "dft", "known_error": "In our tests on 74 crystals, none a known magnet or with a U, 83 quadrupole couplings lay typically 10% from the measured ones, but small ones can be far off, and in four salts with nearly degenerate d orbitals Fe's Mössbauer splittings were mostly 1.6 to 3 times too large."}, "notes": ["The gradients are for atoms at rest. Vzz is the tensor's principal value of largest size. A coupling is the size of eQVzz/h, for the isotope's tabulated quadrupole moment Q (Stone, IAEA, INDC(NDS)-0833, 2021). A site's number counts its element's sites in the structure's order.", "The gradients are those of the magnetic state, whose order, uneven filling of the orbitals or slight distortion can give a site a gradient or an asymmetry that the structure's symmetry forbids. Where it makes a site's atoms differ, the largest is given. An NQR line leaves out the hyperfine field of that order, which would split it.", "The remaining notes are on the crystal's structure and ground state.", "In our tests on five chlorides and bromides, the gap in r²SCAN with a U was up to 1.5 eV too narrow.", "r²SCAN+U+rVV10 can choose the wrong magnetic order, or give one to a crystal that really has none."], "caution": "The crystal's structure or ground state is in some doubt; see the notes after the results.", "values": {"sites": {"K1": {"Vzz_1e21_V_per_m2": -0.54, "asymmetry": 0.0, "isotope": "39K", "quadrupole_coupling_size_MHz": 0.787, "highest_NQR_line_MHz": 0.393}, "K2": {"Vzz_1e21_V_per_m2": -1.6, "asymmetry": 0.12, "isotope": "39K", "quadrupole_coupling_size_MHz": 2.33, "highest_NQR_line_MHz": 1.17}, "Co": {"Vzz_1e21_V_per_m2": -1.78, "asymmetry": 0.0, "isotope": "59Co", "quadrupole_coupling_size_MHz": 18.0, "highest_NQR_line_MHz": 3.86}, "Br1": {"Vzz_1e21_V_per_m2": 0.67, "asymmetry": 0.0, "Vzz_axis": "along c (towards a neighbouring K)", "isotope": "79Br", "quadrupole_coupling_size_MHz": 5.03, "highest_NQR_line_MHz": 2.51}, "Br2": {"Vzz_1e21_V_per_m2": 17.2, "asymmetry": 0.04, "Vzz_axis": "towards a neighbouring Co", "isotope": "79Br", "quadrupole_coupling_size_MHz": 128, "highest_NQR_line_MHz": 64.2}}}, "structure": {"cell": {"a": 8.715, "c": 14.709}, "sites": [["K", "4a", 0, 0, 0.25], ["K", "8h", 0.1559, 0.6559, 0], ["Co", "4b", 0, 0.5, 0.25], ["Br", "4c", 0, 0, 0], ["Br", "16l", 0.1524, 0.6524, 0.3516]], "relaxed_in": "r²SCAN+U+rVV10 (U = 2.3 eV on Co)", "starting_structure": "a calculated one from the Alexandria database"}, "ground_state": {"method": "r²SCAN+U+rVV10", "program": "dft", "energy_above_hull_meV_per_atom": 5, "magnetic_order": "antiferromagnetic", "kind_of_order_is_decided_in_this_method": false}, "notes_on_the_results": {"notes": ["By Löwdin's projections, Br1's p orbital along the axis of Vzz holds 1.94 electrons, and the two across it 1.93 each on average; Br2's p orbital along the axis of Vzz holds 1.79 electrons, and the two across it 1.94 each on average. These counts move charge from anions to cations, so they compare only between sites with like neighbours, and to about 0.03 electron. In our tests an imbalance of under 0.2 electron followed the gradient poorly.", "The remaining notes are on the crystal's structure and ground state.", "The magnetic order is undecided, since the lowest states are too close to rank with confidence.", "The gap depends on the order: in r²SCAN+U+rVV10 and on the same k-points, another state, with a net moment of 3.0 μB per formula unit, has a gap that is 0.10 eV narrower.", "The electrons with a U may settle in several states, and this is the lowest that a search found in this cell."]}, "run_times": {"this_property": ["r²SCAN+U+rVV10 single point with electric field gradients (18 atoms, 75 k-points, spin-polarised): 18 s on 16 vCPUs (AMD EPYC).", "r²SCAN+U+rVV10 single point (18 atoms, 75 k-points, spin-polarised): 22 s on 16 vCPUs (AMD EPYC).", "Together these used 11 vCPU-minutes."]}}